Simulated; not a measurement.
{"formula": "Mg8In", "space_group": "I4/mmm", "property": "optical response and colour of a metal", "method": {"name": "r²SCAN", "program": "dft", "known_error": "In our tests on 21 metals, its reflectance near 633 nm missed the measured one by 4 percentage points in the median, but by 19 to 28 in copper, TiN and AuAl₂, and in an earlier test by 38 in VN."}, "notes": ["The spectrum is that of independent particles, without local fields or spin–orbit coupling. The free electrons' damping isn't calculated, but taken as 0.1 eV. The transitions between bands are smeared by 0.1 eV, and their lifetimes, which would smooth peaks and dips, are left out.", "A reflectance is a flat surface's at normal incidence, and the colour is that of its mirror reflection in daylight. They and ε are means over polarisations. The film is free-standing and has that mean ε, and the sunlight is AM1.5G. The sphere is far smaller than the wavelength, and a value for a range is a mean over photon energy.", "The lowest plasmon is taken as the first energy at which ε₁ rises through zero with an ε₂ under 2, or under 5 if that zero is sharp. The strongest peak of energy loss can lie far higher. Over 8 eV ε₁ often grazes zero, so the plasmon can be many eV wide, and another zero could have counted. Its energy hasn't been tested against measurement."], "structure": {"cell": {"a": 9.488, "c": 4.496}, "sites": [["Mg", "8h", 0.3346, 0.3346, 0], ["Mg", "8i", 0.3318, 0, 0], ["In", "2a", 0, 0, 0]], "relaxed_in": "r²SCAN", "starting_structure": "a calculated one from the Alexandria database"}, "values": {"unscreened_plasma_energy_of_free_electrons_eV": 6.74, "least_unscreened_plasma_energy_over_polarisations_eV": 6.6, "polarisation_of_plasmon_and_onset": "none, as they are those of the mean ε", "lowest_plasmon_eV": 11.26, "interband_onset_eV": null, "reflectance_percent": {"450 nm": 89, "550 nm": 90, "633 nm": 89, "650 nm": 89}, "permittivity_at_633_nm": {"ε1": -33, "ε2": 13}, "interband_ε2": {"0.5 eV": 183, "0.75 eV": 80, "1 eV": 48, "1.25 eV": 45, "1.5 eV": 32, "2 eV": 11, "3 eV": 3.0, "5 eV": 0.6}, "plasmonic_quality_−ε1/ε2_at_633_nm": 2.6, "colour_CIELAB": {"L*": 96, "a*": 0, "b*": 0, "C*": 0}, "sunlight_absorbed_by_an_opaque_piece_percent": 12, "daylight_through_a_10_nm_film_percent": 21, "width_of_hyperbolic_range_eV": 0.0, "absorption_of_a_small_sphere_in_water_um2_per_um3": {"400 to 700 nm": 4.9, "700 to 1350 nm": 1.4}, "mean_interband_ε2_from_800_to_2500_nm": 66}, "ground_state": {"method": "r²SCAN", "program": "dft", "energy_above_hull_meV_per_atom": 10, "magnetic_order": "none"}, "notes_on_the_results": {"notes": ["The free electrons' plasma energy is 6.74 eV (6.6 across c and 7.0 along c). With the transitions between bands, the lowest plasmon lies at 11.26 eV, where the mean ε₁ rises through zero and ε₂, with the free electrons' part, is 0.06.", "The mean ε₂ of the transitions between bands is already over 1 at 0.3 eV, the lowest energy that is looked at, so no onset is given. But it falls under 1 higher up. Counting only energies below 5 eV, it stays there longest from 4.19 eV, and that stretch lasts up to 18 eV, as far as is looked. A clear window, in which it stays under 1 just above the plasmon, is looked for only where the plasmon lies under 5 eV.", "At 633 nm, depending on the polarisation, it reflects 90% across c and 86% along c, a contrast of 4 points.", "The absorption of a small sphere of it in water has no strong, clear peak between 0.5 and 5 eV, but rises to 334 μm² per μm³ by 5 eV. The sphere's plasmon needs ε₁ near −3.5 and a small ε₂."]}, "run_times": {"this_property": ["r²SCAN single point with independent-particle optics (9 atoms, 320 k-points, 58 empty bands, k·p interpolation between the k-points): 12 min on 4 vCPUs (AMD EPYC)."]}}